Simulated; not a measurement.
{"formula": "Zn11GaSn", "space_group": "C2/m", "property": "orbital make-up of the electronic states", "method": {"name": "r²SCAN, with Löwdin's projections of the states", "program": "our DFT code", "known_error": "In our tests on 61 crystals, our DFT code and VASP agreed within 0.05 eV on a centre and 1 point on a share nine times in ten, but another choice of orbitals often changes a share by 10 to 60% of itself, and typically moves a centre by 0.1 eV, or by 0.3 for an early metal's d and 0.7 for a metal's p."}, "notes": ["Our DFT code projects the states on free atoms' orbitals, made orthogonal by Löwdin's method, and our own script averages over energy, so counts and shares are approximate.", "A shell's centre is the mean energy of the middle 80% of its filled states, over all its element's atoms, and its marks are the means around their 10% and 90% points. Its count includes its share of the bonds, so a formally empty shell has one too.", "In our tests against measurement (in arXiv:1505.05245 and arXiv:2007.11150), r²SCAN put the d states of Zn and Cd 1.6 to 3.2 eV too high.", "Energies are from the Fermi level, and states are counted down to −17 eV. A shell may have gaps between its marks, so its centre is a mean and needn't be a level. Weight in a distant band can pull a mark far out, and the centre too.", "Densities of states are of both spins, and are converged to about 5%, except beside narrow peaks and in dips. Those at the Fermi level are averaged over about 0.1 eV, so beside a steep edge they take in its tail.", "These states are calculated without spin–orbit coupling, which would split Sn 5p.", "The remaining notes are on the crystal's structure and ground state.", "r²SCAN puts grey tin, the reference for Sn, about 0.1 eV per atom too far below white tin, the metal (against the real difference in Mehl et al., arXiv:2010.07168). So a metal's formation energy can be about 0.1 eV too high for each Sn atom, as our fit to measured intermetallics also finds, with a wide scatter. That changes its energy above the hull only where elemental Sn is a competing phase."], "caution": "Some of these results are doubtful; see the notes after them.", "structure": {"cell": {"a": 5.208, "b": 12.586, "c": 6.825, "beta": 112.8}, "sites": [["Zn", "2a", 0, 0, 0], ["Zn", "4f", 0.25, 0.25, 0.5], ["Zn", "8j", 0.1096, 0.1132, 0.7225], ["Zn", "8j", 0.1909, 0.3216, 0.8538], ["Ga", "2b", 0, 0.5, 0], ["Sn", "2d", 0, 0.5, 0.5]], "relaxed_in": "r²SCAN", "starting_structure": "a calculated one from the Alexandria database"}, "values": {"filled_shells": {"Zn 3d": {"electrons_per_atom": 10.0, "centre_eV": -7.93, "lower_mark_eV": -8.6, "upper_mark_eV": -7.4}, "Ga 4s": {"electrons_per_atom": 1.6, "centre_eV": -7.06, "lower_mark_eV": -10.6, "upper_mark_eV": -1.7}, "Ga 4p": {"electrons_per_atom": 3.4, "centre_eV": -4.35, "lower_mark_eV": -8.7, "upper_mark_eV": -0.9}, "Sn 5s": {"electrons_per_atom": 1.9, "centre_eV": -6.8, "lower_mark_eV": -9.8, "upper_mark_eV": -2.2}, "Sn 5p": {"electrons_per_atom": 3.0, "centre_eV": -3.78, "lower_mark_eV": -8.0, "upper_mark_eV": -1.1}}, "states_at_the_fermi_level_per_eV_per_atom": 0.29, "mean_states_per_eV_per_atom_in_ranges_from_the_fermi_level": {"−1.5 to 0 eV": 0.3, "−0.3 to 0 eV": 0.28, "0 to 0.3 eV": 0.24, "0 to 1.5 eV": 0.29}, "shares_at_the_fermi_level_percent": {"Sn 5p": 9, "Ga 4p": 8, "Ga 4s": 3, "Zn 3d": 2, "Sn 5s": 1, "the rest": 77}, "states_at_the_fermi_level_per_eV_per_atom_of_its_element": {"Zn 3d": 0.008, "Ga 4s": 0.12, "Ga 4p": 0.31, "Sn 5s": 0.028, "Sn 5p": 0.34}}, "ground_state": {"method": "r²SCAN", "program": "our DFT code", "energy_above_hull_meV_per_atom": 101, "magnetic_order": "none"}, "notes_on_the_results": {"notes": ["Within 1.5 eV of the Fermi level the density of states, per eV and atom and averaged over about 0.1 eV, is highest (0.35) at the upper end of that range. Within 1.5 eV of the Fermi level it is lowest (0.23) at +0.25 eV.", "The rest of the states lies in shells that aren't named, such as most elements' outer s, or in no orbital, as between the atoms. At the Fermi level it is so large that the named shells are a poor description. Most metals' empty p shells aren't projected on, so their neighbours' counts and shares take in part of that weight."]}, "run_times": {"this_property": ["Our DFT code, r²SCAN single point with density of states (13 atoms, 384 k-points, 2,475-point k-mesh for the density of states): 73 s on 16 vCPUs (AMD EPYC)."]}}